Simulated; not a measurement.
{"formula": "SmHoCl3", "space_group": "C2/m", "property": "band gap", "method": {"name": "HSE06, without phonons or spin–orbit coupling", "program": "our DFT code", "known_error": "In our tests on six semiconductors with 4f electrons in the core, HSE06's gap was narrower than the measured one, mostly an edge of absorption, by 0.35 eV on average and by up to 0.6."}, "notes": ["HSE06's band edges were sought on its k-mesh, at points where the ground state's bands lie at or near their edges, and where its own levels pointed to a narrower gap. So a place that symmetry doesn't fix is usually taken from those bands, and is only rough.", "Real 4f levels can lie within the gap, and absorb light below it.", "Coordinates of k are in the reciprocal axes of the conventional cell.", "The remaining notes are on the crystal's structure and ground state.", "Sm and Ho are calculated as trivalent, with their 4f electrons held in the core, so those moments and levels are left out. Their PAW files are pslibrary's, regenerated with an added f projector that was set by agreement with VASP.", "Sm's empty 4f level may really lie below the conduction band, and narrow the gap. Sm is really divalent in salts such as its diiodide, but is held trivalent here. This crystal's salt-forming anions can't take three electrons from each Sm, so it may really hold Sm²⁺, with another gap, volume and energy, or lie above a mixture that does."], "caution": "The crystal's structure or ground state is in some doubt; see the notes after the results.", "structure": {"cell": {"a": 15.018, "b": 3.832, "c": 10.183, "beta": 117.53}, "sites": [["Sm", "4i", 0.1384, 0, 0.2931], ["Ho", "4i", 0.4105, 0, 0.0509], ["Cl", "4i", 0.0541, 0, 0.7409], ["Cl", "4i", 0.229, 0, 0.1132], ["Cl", "4i", 0.346, 0, 0.487]], "relaxed_in": "r²SCAN+rVV10", "starting_structure": "a calculated one from the Alexandria database"}, "values": {"band_gap_eV": 1.18, "gap_type": "indirect", "valence_top_at": "near k = (0.02, 0.29, −0.11)", "conduction_bottom_at": "near k = (0.78, 0.42, 0.02)", "least_direct_gap_eV": 1.29, "least_direct_gap_at": "zone-boundary point k = (1, 0, −0.5)"}, "ground_state": {"method": "r²SCAN+rVV10", "program": "our DFT code", "energy_above_hull_meV_per_atom": 1, "band_gap_eV": 0.78, "magnetic_order_without_4f_moments": "none"}, "notes_on_the_results": {"notes": ["The remaining notes are on the crystal's structure and ground state.", "The crystal's strongest bonds, judged by their lengths, formed layers before its relaxation, and now form a three-dimensional network."]}, "run_times": {"this_property": ["Our DFT code, HSE06 single point with band energies (10 atoms, 81 k-points, bands at 11 k-points): 6.2 min on 16 vCPUs (AMD EPYC)."]}}